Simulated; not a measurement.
{"formula": "Rb4Tl3AgCl8", "space_group": "R-3m", "property": "Bader charges", "method": {"name": "r²SCAN+rVV10, with Bader's analysis of the density", "program": "our DFT code", "known_error": "In our tests on over 100 crystals, our DFT code's and VASP's mean charges of an element differed by 0.01 e in the median, and by about 0.3 e at most, in perchlorates, where our DFT code's match a calculation with all the electrons."}, "notes": ["A Bader charge is not an oxidation state: in a salt it's usually smaller, and in an alloy it also counts how the atoms share the space.", "Our own script averages the atoms' charges, and gives any maximum of the density on a bond between two like atoms of a non-metal or metalloid to those atoms.", "The values leave out spin–orbit coupling.", "The remaining notes are on the crystal's structure and ground state.", "r²SCAN+rVV10 puts Cu's and Ag's filled d levels too high, so such a compound's gap is typically 1 to 2 eV too narrow, and can close.", "With spin–orbit coupling a gap in r²SCAN+rVV10 is usually too narrow, so it needn't be nearer the real one than the gap without."], "structure": {"cell": {"a": 9.051, "c": 21.547}, "sites": [["Rb", "3a", 0, 0, 0], ["Rb", "9e", 0.5, 0, 0], ["Tl", "9d", 0.5, 0, 0.5], ["Ag", "3b", 0, 0, 0.5], ["Cl", "6c", 0, 0, 0.2486], ["Cl", "18h", 0.1547, 0.8453, 0.5757]], "relaxed_in": "r²SCAN+rVV10", "starting_structure": "a calculated one from the Alexandria database"}, "values": {"mean_charges_e": {"Rb": 0.85, "Tl": 0.71, "Ag": 0.63, "Cl": -0.77}, "mean_basin_volumes_Å3": {"Rb": 28.2, "Tl": 32.1, "Ag": 22.7, "Cl": 34.4}}, "ground_state": {"method": "r²SCAN+rVV10", "program": "our DFT code", "energy_above_hull_meV_per_atom": 54, "magnetic_order": "none"}, "notes_on_the_results": {"notes": ["The remaining notes are on the crystal's structure and ground state.", "The crystal's relaxation began in space group C2/m with 16 atoms in the primitive cell, and ended within 0.03 Å of the higher symmetry of space group R-3m."]}, "run_times": {"this_property": ["Our DFT code, r²SCAN+rVV10 single point with Bader charges (16 atoms, 72 k-points): 15 s on 16 vCPUs (Intel Xeon)."]}}